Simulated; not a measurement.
{"what": "Modifying a surface, as before an etch: added I, on bare RuAl(110)", "coverage": "1 I atom in the cell, which is 1.0 per nm², or 1/8 for each (1×1) cell of the unreconstructed face", "series": "The coverage changes, through 1, 4, 8 and 12 in the cell.", "method": "Plane-wave PAW DFT in our DFT code, with a smooth cutoff centred on 570 eV, a Γ-centred 3×3 mesh, a dipole correction, and Gaussian smearing of 0.2 eV, extrapolated to zero. Slabs and gases were relaxed in r²SCAN+rVV10. RPBE and rev-vdW-DF2 are single points on the r²SCAN+rVV10 structures and lattice, and of those only rev-vdW-DF2 has dispersion. The cell keeps the untreated lattice, so a modified layer can be strained. Energies have no zero-point, thermal or spin–orbit terms, and none is a barrier. Each slab's energy had a search for lower electronic states, spin-polarised ones included. Each gas is the lowest of a few shapes, in each functional's own lowest spin, which needn't be the measured ground state.", "starting_surface": "Al₃₂Ru₃₂, over 100.2 Å². The slab was cut from the bulk crystal, with 4 atomic layers. The lowest 2 are held at the bulk's places. In r²SCAN+rVV10 this slab is slightly lower with weak magnetic moments, which may be an artefact of the functional.", "search": "Basin hopping with short anneals, on the learned potentials PET-MAD-XS and PET-MAD-S (1.6), which have no spin, tried 6,567 structures, with the added atoms on the surface, in its bonds and beneath it. The lowest structures with other added elements were also tried here, first on a learned potential. The surface's own atoms could move, but none was added or lost. A structure didn't count if a molecule had come off, if two like added atoms had bonded, if one lay among the held atoms, or if it stood over 6 Å above the starting top. DFT calculated 2 of them and relaxed 1, with PET-MAD-S choosing the optimiser's steps. The lowest in this cell needn't be the real surface's form, nor one that it can reach.", "known_errors": "This kind's check against measurements passed for structures, and missed for energies and levels. In r²SCAN+rVV10, 25 bond lengths of adatoms on metals, Si and Ge were off by a mean 1.3% (0.03 Å), and the commonest site was right in all 30 layers, though for I on Ni(100) the lowest structure was a rebuilt one, and not the measured overlayer. It overbound H, O, Cl and I on metals by a mean 12% of the bond to the free atom (0.41 eV in 14 cases, against a mark of 8%), and by 28% in the four with a halogen. On those 14, rev-vdW-DF2 erred by 12% and RPBE by 5%. They take the lowest calculated coverage, which can be below the measured one. In r²SCAN+rVV10, eight changes of a work function, ionisation energy or electron affinity were off by a mean 38% (0.51 eV, against a mark of 25%), and 11 of 12 measured signs were right. The largest error was 87% (2.6 eV), for O on diamond, where the search found a rebuilt layer that the real surface needn't have. Against nine measured enthalpies of reactions among main-group gases, the bare electronic energies were off by a mean 2% (0.16 eV) in r²SCAN+rVV10, 8% in RPBE, 5% in rev-vdW-DF2 and 2% in HSE06. Against four of tungsten's fluorides, which also lack spin–orbit coupling, r²SCAN+rVV10 overbound by a mean 7% (0.9 eV). Removal energies haven't been checked against measurements, and aren't etch rates. They can jump by several eV between coverages, with how well the hole heals. Of about 1,600 whose remaining atoms another calculation also reached, a fifth were over 10% lower with the rest in its lowest known form. RPBE's removal energies can be far below the others'. In one test each on Si, TiN and HfO₂, relaxing the slabs in RPBE at its own volume raised them by 1, 5 and 19% (up to 0.65 eV), which closed under a fifth of that difference. A second search, twice as hard and from another seed, ended over 0.05 eV a cell above or below the first in 3 of 78 plain overlayers, and in 33 of 76 rebuilt layers. Those 33 differed by a median 3% of the mean reaction energy (0.04 eV), and four by over 10%. On the same structures and one k-point, VASP differed from our DFT code by a mean 0.7% in both 173 reaction energies (0.01 eV) and 100 removal energies (0.03 eV).", "doubts": ["Some of these results are doubtful; see the notes after them."], "lowest_structure_in_r²SCAN+rVV10": "The added atoms lie on the surface, and break none of its back bonds.", "reaction_energies_eV (negative is downhill)": [{"reaction": "1/2 I₂(g) → I(surface)", "mean_from_the_starting_surface": {"r²SCAN+rVV10": -2.32, "RPBE": -1.65, "rev-vdW-DF2": -2.13}, "methods_on_its_sign": "they agree"}, {"reaction": "I(g) → I(surface)", "mean_from_the_starting_surface": {"r²SCAN+rVV10": -3.36, "RPBE": -2.65, "rev-vdW-DF2": -3.25}, "methods_on_its_sign": "they agree"}, {"reaction": "HI(g) → I(surface) + 1/2 H₂(g)", "mean_from_the_starting_surface": {"r²SCAN+rVV10": -2.27, "RPBE": -1.61, "rev-vdW-DF2": -2.12}, "methods_on_its_sign": "they agree"}], "taking_off_an_atom": {"about": "The energy to take one atom of the surface into the gas, alone or with ligands from within 5 Å. PET-MAD-S ranked up to 12 unlike atoms that have enough within that reach, mostly with only their own and the nearest others, and DFT relaxed what the easiest of those left behind. That had no further search, so each value is an upper bound on its reaction's energy in this cell. A lone atom was taken from a modified site. Bonds and moves are net changes, since a like atom can drop into the hole. Only these products were tried.", "from_this_surface": [{"leaves_as": "Ru(g)", "its_unpaired_electrons_in_r²SCAN+rVV10": 4, "energy_eV": {"r²SCAN+rVV10": 7.46, "RPBE": 6.76, "rev-vdW-DF2": 7.82}, "methods_on_the_sign": "they agree", "bonds_cut": {"Al–Ru": 6, "Ru–I": 1}, "atoms_tried": 1, "largest_move_of_the_rest_Å": 0.38, "doubts": ["Some of these results are doubtful; see the notes after them."], "notes_on_the_results": {"doubts": ["It's magnetic in r²SCAN+rVV10 (4.4 μB over all atoms) but hardly or not at all in RPBE, so that may be r²SCAN's known excess of magnetism.", "In r²SCAN+rVV10 the program warned of: unconfirmed state.", "In RPBE the program warned of: unconfirmed state.", "In rev-vdW-DF2 the program warned of: unconfirmed state."]}}], "from_the_starting_surface": [{"leaves_as": "Ru(g)", "its_unpaired_electrons_in_r²SCAN+rVV10": 4, "energy_eV": {"r²SCAN+rVV10": 7.37, "RPBE": 6.73, "rev-vdW-DF2": 7.73}, "methods_on_the_sign": "they agree", "bonds_cut": {"Al–Ru": 6}, "atoms_tried": 1, "largest_move_of_the_rest_Å": 0.07, "doubts": ["Some of these results are doubtful; see the notes after them."], "notes_on_the_results": {"doubts": ["It's magnetic in r²SCAN+rVV10 (4.3 μB over all atoms) but hardly or not at all in RPBE, so that may be r²SCAN's known excess of magnetism."]}}]}, "the_modified_layer": {"about": "All in r²SCAN+rVV10, as means over each group. For the surface's own atoms, two numbers are the values before and after the modification. Bonds are judged by distance. A back bond joins two of the starting surface's atoms, other than H and terminal groups, and counts as broken once it's 25% longer or another atom has gone into it. ICOHP (more negative for a stronger covalent bond, and not a bond energy) and the bond order ICOBI come from our DFT code's own, still provisional projection, and compare only between bonds of the same elements. Bader's charges are left out where their basins are in doubt. Löwdin's depend on the projection, and show only trends.", "added_atoms": [{"atoms": "1 I, bonded to 2 Ru", "height_over_those_Å": 2.24, "Bader_charge_e": -0.3, "Löwdin_charge_e": 0.08, "I–Ru": {"length_Å": 2.7, "ICOHP_eV": -1.87, "ICOBI": 0.35}}], "lowest_and_highest_added_atom_over_the_starting_top_Å": [2.34, 2.34], "mean_distance_to_the_nearest_like_added_atom_Å": {"I": 10.31}, "the_surface's_atoms": [{"atoms": "2 Ru, bonded to 1 I of the added atoms", "rise_Å": 0.1, "Bader_charge_e": [-1.82, -1.68], "change_of_Löwdin_charge_e": -0.01, "size_of_the_Hirshfeld_moment_μB": [0.3, 0.2], "back_bonds_an_atom": {"before": 6.0, "kept": 6.0}, "kept_back_bonds": {"to": "Al", "length_Å": [2.578, 2.606], "ICOHP_eV": [-1.94, -1.84], "ICOBI": [0.367, 0.337]}}], "broken_back_bonds_in_the_cell": 0, "the_cell's_net_and_summed_absolute_moments_μB": {"before": [0.01, 6.2], "after": [0.2, 5.7], "note": "3.0 of that last sum lies on the held atoms at the slab's back, and not in the modified layer."}}, "levels_eV": {"work_function_before_and_after": {"r²SCAN+rVV10": [4.83, 4.79], "RPBE": [4.58, 4.55], "rev-vdW-DF2": [4.93, 4.87]}, "its_change": {"r²SCAN+rVV10": -0.05, "RPBE": -0.03, "rev-vdW-DF2": -0.06}}, "other_structures": {"others_that_r²SCAN+rVV10_relaxed_to_within_0.01_to_0.2_eV_a_cell": 0}, "structure": {"about": "Relaxed in r²SCAN+rVV10, in Cartesian Å, and without its 32 deepest atoms.", "cell": [[11.907, 0.0, 0.0], [-5.954, 8.42, 0.0], [0.0, 0.0, 26.0]], "added": ["I 4.46 4.26 10.64"], "others": ["Ru 5.97 4.21 8.40", "Ru 2.96 4.21 8.40", "Al -1.49 6.30 8.29", "Al -1.49 2.12 8.29", "Al 1.50 2.10 8.29", "Al 1.49 6.32 8.29", "Al 7.44 2.10 8.29", "Al 7.44 6.32 8.29", "Ru 0.02 4.21 8.28", "Ru 8.91 4.21 8.28", "Ru 0.00 8.41 8.28", "Ru -2.98 8.42 8.28", "Ru 8.93 0.01 8.28", "Ru 0.00 0.01 8.28", "Al 4.47 6.34 8.25", "Al 4.47 2.08 8.24", "Al 4.47 4.21 6.25", "Ru 0.00 6.31 6.20", "Ru -2.97 6.31 6.20", "Ru 8.93 2.11 6.19", "Ru 0.00 2.11 6.19", "Ru 2.97 6.31 6.19", "Ru 5.96 6.31 6.19", "Ru 2.97 2.11 6.19", "Ru 5.96 2.11 6.19", "Al 1.49 4.21 6.19", "Al 7.44 4.21 6.19", "Al -1.49 4.21 6.19", "Al 1.49 8.42 6.18", "Al -4.46 8.42 6.18", "Al 4.47 0.00 6.18", "Al 4.47 8.42 6.18"]}, "second_code": {"method": "r²SCAN+rVV10 single points on the same structures, in our DFT code and in VASP (600 eV), in eV. Both use one k-point, so they compare the codes and aren't converged values.", "1/2 I₂(g) → I(surface)": {"our DFT code": -2.18, "VASP": -2.16}}, "notes_on_the_results": {"doubts": ["It's magnetic in r²SCAN+rVV10 (5.7 μB over all atoms) but hardly or not at all in RPBE, so that may be r²SCAN's known excess of magnetism.", "In r²SCAN+rVV10 the program warned of: unconfirmed state.", "In RPBE the program warned of: unconfirmed state.", "In rev-vdW-DF2 the program warned of: unconfirmed state.", "Of the starting surface: It's magnetic in r²SCAN+rVV10 (6.2 μB over all atoms) but hardly or not at all in RPBE, so that may be r²SCAN's known excess of magnetism."]}, "run_times": ["r²SCAN+rVV10 relaxation of the starting surface in our DFT code, with other functionals' single points (64 atoms): 1,956 s on 16 vCPUs (AMD EPYC).", "r²SCAN+rVV10 relaxations of a gas in our DFT code, with other functionals' single points, 5 runs (1 to 2 atoms): 29 to 745 s each on 8 vCPUs (AMD EPYC).", "relaxations with the treatment undone, on the learned potential PET-MAD-S (1.6): 17 s on 32 vCPUs (AMD EPYC 9755).", "r²SCAN+rVV10 relaxations of the surfaces that products leave behind, in our DFT code, with other functionals' single points, 2 runs (63 to 64 atoms): 566 to 2,488 s each on 32 vCPUs (AMD EPYC, AMD EPYC 9755).", "basin hopping on the learned potentials PET-MAD-XS and PET-MAD-S (1.6), 2 runs (65 atoms): 598 to 664 s each on 16 vCPUs (Intel Xeon).", "r²SCAN+rVV10 relaxations of a coverage's candidates in our DFT code, with other functionals' single points (65 atoms): 1,000 s on 32 vCPUs (AMD EPYC).", "relaxations with a learned potential, and not DFT (65 atoms): 1 s on one shared H100.", "single point with r²SCAN+rVV10 in our DFT code, 2 runs (64 to 65 atoms): 650 to 725 s each on 16 vCPUs (Intel Xeon)."]}